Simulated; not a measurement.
{"formula": "K2Cr3Cl2F6", "space_group": "P2_1/c", "property": "orbital make-up of the electronic states", "method": {"name": "r²SCAN+U (U = 1 eV on Cr), with Löwdin's projections of the states", "program": "our DFT code", "known_error": "In our tests on eleven compounds of Cr to Ni, VASP's U, which acts on other orbitals than our DFT code's, gave the d states 1 to 9 points more of the valence edge, in one made the lowest empty state another band's, and moved the d states' centre up by up to 0.4 eV and the anion's p down by up to 0.6 in the five where those were compared, while another choice of orbitals often changes a share by 10 to 60% of itself."}, "notes": ["Our DFT code projects the states on free atoms' orbitals, made orthogonal by Löwdin's method, and our own script averages over energy, so counts and shares are approximate.", "A shell's centre is the mean energy of the middle 80% of its filled states, over all its element's atoms, and its marks are the means around their 10% and 90% points. Its count includes its share of the bonds, so a formally empty shell has one too.", "What a shell has below the lowest energy that is counted, as in the 2s bands of N, O and F, is left out, so its count can be short.", "Energies are from the valence-band top, and states are counted down to −12 eV, or −17 for K 3p. A shell may have gaps between its marks, so its centre is a mean and needn't be a level. Weight in a distant band can pull a mark far out, and the centre too.", "The U lowers the filled states of the shell that it acts on and raises the empty ones, so these figures depend on its size.", "The shares of the highest filled and the lowest empty state are means over any states that are degenerate with them. Those within 0.3 eV can differ, since a flatter band nearby can outweigh that state.", "The rest of the states lies in shells that aren't named, such as most elements' outer s, or in no orbital, as between the atoms. Most metals' empty p shells aren't projected on, so their neighbours' counts and shares take in part of that weight.", "The remaining notes are on the crystal's structure and ground state.", "In our tests on five chlorides and bromides, the gap in r²SCAN with a U was up to 1.5 eV too narrow. We have tested no fluoride, whose gap may be several eV too narrow.", "r²SCAN+U can choose the wrong magnetic order, or give one to a crystal that really has none."], "caution": "The crystal's structure or ground state is in some doubt; see the notes after the results.", "structure": {"cell": {"a": 6.574, "b": 11.192, "c": 7.419, "beta": 122.76}, "sites": [["K", "4e", 0.3013, 0.0491, 0.6405], ["Cr", "2a", 0, 0, 0], ["Cr", "4e", 0.1585, 0.7463, 0.2761], ["Cl", "4e", 0.3374, 0.1701, 0.0333], ["F", "4e", 0.0533, 0.5832, 0.2911], ["F", "4e", 0.1372, 0.6864, 0.0129], ["F", "4e", 0.259, 0.5924, 0.7451]], "relaxed_in": "r²SCAN+U (U = 1 eV on Cr)", "starting_structure": "a measured one from the Crystallography Open Database"}, "values": {"filled_shells": {"K 3p": {"electrons_per_atom": 6.0, "centre_eV": -13.67, "lower_mark_eV": -13.9, "upper_mark_eV": -13.6}, "Cr 3d": {"electrons_per_atom": 4.3, "centre_eV": -1.73, "lower_mark_eV": -6.3, "upper_mark_eV": -0.2}, "Cl 3p": {"electrons_per_atom": 5.7, "centre_eV": -3.23, "lower_mark_eV": -3.9, "upper_mark_eV": -2.4}, "F 2p": {"electrons_per_atom": 5.7, "centre_eV": -6.24, "lower_mark_eV": -7.3, "upper_mark_eV": -5.2}}, "shares_within_0.3_eV_of_the_valence_band_top_percent": {"Cr 3d": 75, "Cl 3p": 15, "F 2p": 4, "the rest": 7}, "shares_within_0.3_eV_of_the_conduction_band_bottom_percent": {"Cr 3d": 81, "F 2p": 10, "the rest": 9}, "shares_of_the_highest_filled_state_percent": {"Cr 3d": 73, "Cl 3p": 16, "F 2p": 4, "the rest": 7}, "shares_of_the_lowest_empty_state_percent": {"Cr 3d": 81, "F 2p": 9, "the rest": 10}}, "ground_state": {"method": "r²SCAN+U", "program": "our DFT code", "energy_above_hull_meV_per_atom": 0, "magnetic_order": "antiferromagnetic"}, "notes_on_the_results": {"notes": ["The highest energy at which K 3p holds most of the states is −13.55 eV, and the next band begins 5.45 eV above that.", "The remaining notes are on the crystal's structure and ground state.", "The lowest calculated mixture of competing phases rests on the fitted energy of Cr, with which that metal's compounds are usually off by 0.1 eV for each of its atoms, and seldom by over 0.3. Alloys and other metal-rich compounds of Cr are left out in r²SCAN+U, and one of them might lower the mixture.", "The electrons with a U may settle in several states, and this is the lowest that a search found in this cell."]}, "run_times": {"this_property": ["Our DFT code, r²SCAN+U single point with density of states (52 atoms, 36 k-points, 200-point k-mesh for the density of states, spin-polarised): 7.3 min on 16 vCPUs (AMD EPYC)."]}}